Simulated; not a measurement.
{"formula": "Y6CP2", "space_group": "P2_1/c", "property": "magnetic ground state among collinear orders", "method": {"name": "r²SCAN", "program": "dft", "known_error": "On metals with no moment on V to Ni or in an f shell in our tests, it told rightly whether a magnet has a net moment or is an antiferromagnet in 4 of 7, gave moments to 7 of 18 that have no magnetic order, and made weak magnets' moments several times too large. Its competing phases and elements may have used any of our builds. Put on one zero, their energies agreed within 0.13 meV per atom in nine of ten, but about one magnetic run in fifty ended in another state."}, "notes": ["The moments are spins alone, and a site's is that within a sphere whose radius is about 0.4 of its atom's shortest bond.", "A label such as Y2 counts that element's sites, in the structure's order.", "The polarisation is averaged over about 0.1 eV.", "r²SCAN can give a metal moments that are too large, or that the real one lacks, and can choose the wrong order."], "caution": "Some of these results are doubtful; see the notes after them.", "values": {"magnetic_order": "ferromagnetic", "kind_of_order_is_decided_in_this_method": false, "net_moment_μB_per_formula_unit": 1.95, "magnetisation_T": 0.1, "site_moments_μB": {"Y2": 0.12, "Y3": 0.1}, "spin_polarisation_at_fermi_level_percent": 39, "list_of_orders": [{"order": "parallel spins", "energy_meV_per_magnetic_atom": 0}, {"order": "no moments", "energy_meV_per_magnetic_atom": 60}]}, "structure": {"cell": {"a": 6.341, "b": 7.289, "c": 11.071, "beta": 122.25}, "sites": [["Y", "4e", 0.0979, 0.0349, 0.2442], ["Y", "4e", 0.2096, 0.6956, 0.0609], ["Y", "4e", 0.3806, 0.1727, 0.0584], ["C", "2a", 0, 0, 0], ["P", "4e", 0.3213, 0.1225, 0.7591]], "relaxed_in": "r²SCAN", "starting_structure": "a calculated one from the Alexandria database"}, "ground_state": {"method": "r²SCAN", "program": "dft", "energy_above_hull_meV_per_atom": 38}, "notes_on_the_results": {"notes": ["A rougher run with slight opposed spins ended close enough in energy to parallel spins that those may not be the lowest, so the kind of order isn't decided.", "By their coarse meshes of k-points, the list's energies can be several meV off.", "This is the lowest state found from seven collinear starts. The list's distances and energies, per magnetic atom, are from rougher runs with fewer k-points, on the structure relaxed from parallel spins. With the two compared states relaxed and with the full k-points, the best other state lies 54 meV per magnetic atom higher. Most of the moment lies outside the spheres of the atoms that count as magnetic, so these energies aren't couplings between those atoms' spins. One rougher run, whose opposed spins are slight within the atomic spheres, ended 5.8 meV per magnetic atom above parallel spins, and isn't counted among the other states. So parallel spins may lead by less or not at all. The atoms that count as magnetic here are 2/3 of the Y."]}}